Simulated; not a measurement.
{"formula": "HgAs2", "space_group": "P2_1/c", "property": "electric field gradients and quadrupole couplings", "method": {"name": "r²SCAN+rVV10", "program": "dft", "known_error": "These runs use's own PAW data, which differ from the ground state's."}, "notes": ["The gradients are for atoms at rest. Vzz is the tensor's principal value of largest size. A coupling is the size of eQVzz/h, for the isotope's tabulated quadrupole moment Q (Stone, IAEA, INDC(NDS)-0833, 2021). A site's number counts its element's sites in the structure's order.", "Spin–orbit coupling is left out, which can move the gradients at and beside Hg. In our tests it moved some heavy elements' by next to nothing, and Bi's in Bi₂Se₃ by over half."], "caution": "Some of these results are doubtful; see the notes after them.", "values": {"sites": {"Hg1": {"Vzz_1e21_V_per_m2": -47.7, "asymmetry": 0.44, "Vzz_axis": "at 17° to its shortest bond (to As)", "isotope": "201Hg", "quadrupole_coupling_size_MHz": 447, "highest_NQR_line_MHz": 230}, "Hg2": {"Vzz_1e21_V_per_m2": 36.1, "asymmetry": 0.56, "Vzz_axis": "at 79° to its shortest bond (to As)", "isotope": "201Hg", "quadrupole_coupling_size_MHz": 338, "highest_NQR_line_MHz": 178}, "As1": {"Vzz_1e21_V_per_m2": -13.5, "asymmetry": 0.62, "isotope": "75As", "quadrupole_coupling_size_MHz": 102, "highest_NQR_line_MHz": 54.1}, "As2": {"Vzz_1e21_V_per_m2": -15.2, "asymmetry": 0.62, "isotope": "75As", "quadrupole_coupling_size_MHz": 114, "highest_NQR_line_MHz": 60.7}, "As3": {"Vzz_1e21_V_per_m2": -13.5, "asymmetry": 0.86, "isotope": "75As", "quadrupole_coupling_size_MHz": 101, "highest_NQR_line_MHz": 56.5}, "As4": {"Vzz_1e21_V_per_m2": -13.8, "asymmetry": 0.7, "isotope": "75As", "quadrupole_coupling_size_MHz": 104, "highest_NQR_line_MHz": 56.1}}}, "structure": {"cell": {"a": 9.84, "b": 7.824, "c": 8.395, "beta": 101.04}, "sites": [["Hg", "4e", 0.0751, 0.2223, 0.2972], ["Hg", "4e", 0.3903, 0.578, 0.2761], ["As", "4e", 0.095, 0.7025, 0.9617], ["As", "4e", 0.2153, 0.5253, 0.4695], ["As", "4e", 0.2682, 0.481, 0.9401], ["As", "4e", 0.3782, 0.5836, 0.7214]], "relaxed_in": "r²SCAN+rVV10", "starting_structure": "a guess, made by putting other elements into another crystal's structure, and relaxing or resizing it with learned potentials"}, "ground_state": {"method": "r²SCAN+rVV10", "program": "dft", "energy_above_hull_meV_per_atom": 62, "magnetic_order": "none"}, "notes_on_the_results": {"notes": ["We haven't compared a gradient at Hg1 and Hg2 with measurement, so the known error doesn't cover it.", "Where the asymmetry is near 1, Vzz's sign and axis say little.", "The remaining notes are on the crystal's structure and ground state.", "The crystal's relaxation moved far from the starting structure.", "Another structure of this formula, one built by analogy with a form of CdAs₂, in space group I4_122, lies 25 meV per atom below the crystal.", "In r²SCAN+rVV10, a gap as narrow as this crystal's is often half the real one, or less."]}, "run_times": {"this_property": ["r²SCAN+rVV10 single point with electric field gradients (24 atoms, 60 k-points): 2.2 min on 4 vCPUs (Intel Xeon)."]}}